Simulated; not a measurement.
{"formula": "KCuCl2", "space_group": "R-3m", "property": "refractive index and optical absorption", "method": {"name": "r²SCAN+rVV10 by independent particles, moved to HSE06's gap, without excitons, local fields, phonons or spin–orbit coupling", "program": "dft", "known_error": "In our tests on 54 crystals with direct gaps over 1.2 eV, it missed the refractive index measured below the gap by 3% on average, while Abbe numbers were about a quarter too high, and absorption near the edge was often only half the measured."}, "notes": ["The onsets rest on HSE06's gap, which is too narrow in such halides, and leave out excitons, which lower a real edge and so take back part of that error. In our tests on five, that gap lay from 1.5 eV under the measured edge of absorption to 0.3 above it.", "The remaining notes are on the crystal's structure and ground state.", "r²SCAN binds monovalent Cu in halides too weakly against divalent Cu and the metal, by 0.3 to 0.5 eV for each Cu atom in our tests against measurement. So it makes the real CuCl, CuBr and CuI unstable, and halides with less Cu too stable.", "r²SCAN+rVV10 puts Cu's and Ag's filled d levels too high, so such a compound's gap is typically 1 to 2 eV too narrow, and can close."], "caution": "Some of these results are doubtful; see the notes after them.", "structure": {"cell": {"a": 4.653, "c": 21.659}, "sites": [["K", "3a", 0, 0, 0], ["Cu", "3b", 0, 0, 0.5], ["Cl", "6c", 0, 0, 0.4036]], "relaxed_in": "r²SCAN+rVV10", "starting_structure": "a calculated one from the Alexandria database"}, "values": {"refractive_index_at_long_wavelengths": 1.53, "electronic_permittivity": 2.35, "refractive_index_at_589_nm": 1.55, "refractive_index_at_589_nm_by_polarisation": {"across c": 1.52, "along c": 1.61}, "birefringence_at_long_wavelengths": 0.088, "birefringence_at_589_nm": 0.09, "abbe_number": 38, "onset_of_direct_absorption_at_1_per_μm_eV": 5.64, "onset_above_band_gap_eV": 0.86, "onset_of_direct_absorption_at_10_per_μm_eV": 5.95, "direct_absorption_at_589_nm_per_μm": 0, "efficiency_of_an_ideal_solar_cell_0.5_μm_thick_by_direct_absorption_percent": 0.0}, "ground_state": {"method": "r²SCAN+rVV10", "program": "dft", "energy_above_hull_meV_per_atom": 110, "magnetic_order": "none"}, "notes_on_the_results": {"notes": ["Every transition is moved up by 1.59 eV, which makes the least direct gap 5.09 eV, as in HSE06. The band gap in HSE06 is 4.78 eV, and without phonons nothing is absorbed between the two.", "The transition across r²SCAN+rVV10's least direct gap, at Γ, is forbidden or nearly so: its Kane energy 2|p|²/m is under 0.01 eV. The first transition at that point whose mean Kane energy is 1 eV or more lies 2.17 eV higher.", "Direct absorption that is under 1 per μm, but can still matter in a thick piece, begins at the least direct gap of 5.09 eV.", "Some polarisation reaches 1 per μm at 5.60 eV, and at 5.75 eV all of them do, a spread of 0.16 eV. By axis, it is first reached at 5.60 eV across c and 5.75 eV along c.", "Up to 12 eV, the mean ε₂, smoothed by 0.1 eV, has peaks of 2.8 at 6.2 eV, 2.9 at 9.1 eV, 2.8 at 10.6 eV and 2.2 at 11.8 eV.", "Spin–orbit coupling, which is left out, narrows the band gap by 0.07 eV, and may move the onsets by as much."]}, "run_times": {"this_property": ["HSE06 single point with band energies (4 atoms, 49 k-points, bands at 4 k-points): 14 s on 16 vCPUs (Intel Xeon).", "r²SCAN+rVV10 single point with independent-particle optics (4 atoms, 196 k-points, 45 bands, k·p interpolation between the k-points): 27 s on 4 vCPUs (Intel Xeon).", "r²SCAN+rVV10 single point with independent-particle optics (4 atoms, 196 k-points, 1 k-point for the optics, 12 empty bands): 15 s on 4 vCPUs (Intel Xeon).", "Together these used 6.5 vCPU-minutes."]}}